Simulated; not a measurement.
{"formula": "CoCu3Al4", "space_group": "P4/mmm", "property": "electron–phonon coupling and superconductivity", "method": {"name": "An attempt at harmonic phonons and their coupling to the electrons by linear response in r²SCAN, without spin–orbit coupling, and then at the isotropic Eliashberg equations, with an assumed μ* of 0.13, the conventional value (arXiv:cond-mat/9604124), which we take at the phonons' root mean square energy", "program": "dft", "known_error": "In our tests on 39 superconductors it gave 0.3 to 5.5 times the measured transition temperature, and typically 1.3 times, on 20 its λ was typically 1.5 times the value inferred from experiment, and a few metals that hardly superconduct, or don't, got transitions of up to 12 K."}, "notes": ["With an eighth of the points on the mesh for the Fermi surface, λ comes out within 1%. The full mesh's density of states is within 3% of the converged one. The phonons' own mesh wasn't refined. At q = (0, 0, 0.5), q = (0.5, 0, 0.5) and q = (0.5, 0.5, 0.5) in the reciprocal axes of the cell that is given, where a distortion would double the primitive cell, the phonons are merely interpolated, so an instability there could be missed.", "The remaining notes are on the crystal's structure and ground state.", "r²SCAN puts the magnetic metals Cr, Fe and Co too low in energy beside many of their compounds, so one that has been made can seem unstable, most of all where that element is among its competing phases.", "r²SCAN can give a metal moments that are too large, or that the real one lacks, and can choose the wrong order."], "caution": "Some of these results are doubtful; see the notes after them.", "structure": {"cell": {"a": 2.915, "c": 11.791}, "sites": [["Co", "1a", 0, 0, 0], ["Cu", "1b", 0, 0, 0.5], ["Cu", "2g", 0, 0, 0.2444], ["Al", "2h", 0.5, 0.5, 0.1145], ["Al", "2h", 0.5, 0.5, 0.3708]], "relaxed_in": "r²SCAN", "starting_structure": "a calculated one from the Alexandria database"}, "values": {"electron_phonon_coupling_lambda": null, "superconducting_temperature_K": null}, "ground_state": {"method": "r²SCAN", "program": "dft", "energy_above_hull_meV_per_atom": 21, "magnetic_order": "antiferromagnetic"}, "notes_on_the_results": {"notes": ["No value is given. The ground state has moments, which a run in PBEsol didn't keep, and this calculation is of the crystal without them.", "The run's numbers follow all the same. They may be far off.", "The DFT code relaxed the crystal again in r²SCAN, where its volume is 0.4% smaller and its cell's proportions change by 3%. Linear response gave its harmonic phonons and their coupling to the electrons, on a mesh that stands for a supercell 12 Å wide. The electrons' smearing of 0.4 eV, with which the phonons were calculated, can hide a weak charge-density wave. For the sums over the Fermi surface, the phonons and their coupling were interpolated onto a much denser mesh.", "Coupling: λ = 0.23, with 0.35 states per eV per atom at r²SCAN's Fermi level. The density of states is averaged over much less than 0.1 eV, and a mean over that range differs from it. The phonons that couple have a logarithmic mean of 19.0 meV and a root mean square of 25.3 meV, so λ⟨ω²⟩ = 147 meV². That product goes inversely as the mass of the atoms that move, so it weighs light atoms most, and compares the strength of scattering only between crystals of like masses. The highest phonon is 47.1 meV.", "Phonons under 20.8 meV give half of λ. By wavevector, the 41% of the zone that couples most strongly gives half. The three lowest of the 24 branches give 28%. By the atoms that move, Co gives 0.06, Cu gives 0.10 and Al gives 0.07.", "Transition: the isotropic Eliashberg equations give none down to 0.1 K with an assumed repulsion of μ* = 0.13, or even 0.10.", "The coupling makes the electrons 1 + λ = 1.23 times as heavy, and with that their heat capacity over the temperature is γ = 8.18 mJ/(mol K²) per formula unit. The bands alone give a plasma energy of E = 5.3 eV and a Fermi speed of v = 0.61 × 10⁶ m/s, in the mean over directions. With no isotropic transition, no gap, penetration depth or coherence length is given."]}, "run_times": {"this_property": ["r²SCAN single point, 2 runs (8 atoms): 5 s (98 k-points) and 10 s (864 k-points) on 4 vCPUs (Intel Xeon).", "r²SCAN relaxation (8 atoms, 392 k-points, 7 steps): 27 s on 4 vCPUs (Intel Xeon Platinum 8488C).", "r²SCAN DFPT electron–phonon coupling with its ground state, Boltzmann resistivity and Eliashberg equations (8 atoms, 432 k-points, 16-point q-mesh, 8,192-point fine k- and q-mesh): 11 min on 60 vCPUs (Intel Xeon).", "Together these used 11 vCPU-hours."]}}